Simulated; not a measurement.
{"formula": "BaAu10In", "space_group": "Pmmm", "property": "optical response and colour of a metal", "method": {"name": "r²SCAN", "program": "dft", "known_error": "In our tests on 21 metals, its reflectance near 633 nm missed the measured one by 4 percentage points in the median, but by 19 to 28 in copper, TiN and AuAl₂, and in an earlier test by 38 in VN."}, "notes": ["The spectrum is that of independent particles, without local fields or spin–orbit coupling. The free electrons' damping isn't calculated, but taken as 0.1 eV. The transitions between bands are smeared by 0.1 eV, and their lifetimes, which would smooth peaks and dips, are left out.", "A reflectance is a flat surface's at normal incidence, and the colour is that of its mirror reflection in daylight. They and ε are means over polarisations. The film is free-standing and has that mean ε, and the sunlight is AM1.5G. The sphere is far smaller than the wavelength, and a value for a range is a mean over photon energy.", "r²SCAN puts the filled d bands of Au too high, so any transitions from them begin too low, in a true metal by some tenths of an eV.", "The lowest plasmon is taken as the first energy at which ε₁ rises through zero with an ε₂ under 2, or under 5 if that zero is sharp."], "structure": {"cell": {"a": 4.689, "b": 5.631, "c": 9.727}, "sites": [["Ba", "1a", 0, 0, 0], ["Au", "1d", 0.5, 0, 0.5], ["Au", "1f", 0.5, 0.5, 0], ["Au", "2q", 0, 0, 0.3459], ["Au", "2r", 0, 0.5, 0.2031], ["Au", "4v", 0.5, 0.2442, 0.2447], ["In", "1g", 0, 0.5, 0.5]], "relaxed_in": "r²SCAN", "starting_structure": "a calculated one from the Alexandria database"}, "values": {"unscreened_plasma_energy_of_free_electrons_eV": 4.54, "least_unscreened_plasma_energy_over_polarisations_eV": 3.93, "polarisation_of_plasmon_and_onset": "along a", "lowest_plasmon_eV": null, "interband_onset_eV": null, "reflectance_percent": {"450 nm": 48, "550 nm": 57, "633 nm": 62, "650 nm": 62}, "permittivity_at_633_nm": {"ε1": -7.4, "ε2": 13}, "interband_ε2": {"0.5 eV": 76, "0.75 eV": 59, "1 eV": 41, "1.25 eV": 26, "1.5 eV": 19, "2 eV": 12, "3 eV": 9.6, "5 eV": 5.0}, "plasmonic_quality_−ε1/ε2_at_633_nm": 0.57, "colour_CIELAB": {"L*": 80, "a*": 2, "b*": 9, "C*": 9}, "sunlight_absorbed_by_an_opaque_piece_percent": 35, "daylight_through_a_10_nm_film_percent": 35, "width_of_hyperbolic_range_eV": 0.0, "absorption_of_a_small_sphere_in_water_um2_per_um3": {"400 to 700 nm": 24, "700 to 1350 nm": 4.8}, "mean_interband_ε2_from_800_to_2500_nm": 42}, "ground_state": {"method": "r²SCAN", "program": "dft", "energy_above_hull_meV_per_atom": 38, "magnetic_order": "none"}, "notes_on_the_results": {"notes": ["The free electrons' plasma energy is 4.54 eV (5.2 along a, 4.4 along b and 3.9 along c). The plasmon is given for light polarised along a, where the crystal conducts best. That polarisation's ε₁ first rises through zero at 6.10 eV, but with an ε₂ of 3.0 that is too damped to count as a plasmon. With such a loss a zero counts only if its width is under a fifth of its energy, and this one's width is 2.50 eV. That polarisation has no plasmon up to 21 eV.", "For light polarised along a, the ε₂ of the transitions between bands is already over 1 at 0.3 eV, the lowest energy that is looked at, so no onset is given.", "At 633 nm, by axis, ε is −12 + 10i along a, −5.2 + 15i along b and −5.2 + 14i along c. Depending on the polarisation, it reflects 72% along a, 57% along b and 57% along c, a contrast of 15 points.", "The absorption of a small sphere of it in water has no strong, clear peak between 0.5 and 5 eV, but rises to 85 μm² per μm³ by 5 eV. The sphere's plasmon needs ε₁ near −3.5 and a small ε₂.", "From 6.11 eV to 6.75 eV, ε₁ is negative for one polarisation and positive for another. But to count as hyperbolic it has to be larger in size than ε₂ in both, and no such range is 0.05 eV wide. Within that stretch it comes nearest at 6.48 eV, where ε is 0.57 + 3.1i along a, −0.25 + 3.7i along b and −0.15 + 3.6i along c."]}, "run_times": {"this_property": ["r²SCAN single point with independent-particle optics (12 atoms, 252 k-points, 126-point k-mesh for the optics, 188 bands, k·p interpolation between the k-points): 2.8 min on 4 vCPUs (Intel Xeon)."]}}